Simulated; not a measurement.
{"formula": "ZnS", "space_group": "P6_3mc", "property": "surface energy and band edges", "of": {"face": "(1 1 -2 1)", "terminations": ["ZnS, with ZnS at 0.19 Å beneath it as cut", "ZnS, with ZnS at 0.19 Å beneath it as cut"]}, "method": {"name": "r²SCAN on a slab", "program": "dft"}, "notes": ["The cut breaks 10.2 Zn–S (2.33 to 2.34 Å) bonds per nm², for the two new faces together.", "The slab's two sides end in the same planes, but their atoms may lie differently, so its energy and stress are their means, and any pair of numbers has one for each.", "The slab is bare and stoichiometric. A learned potential (PET-OMat) chose its cut.", "The remaining notes are on the crystal's structure and ground state.", "The gap in r²SCAN is typically 20 to 30% too narrow, by our tests."], "caution": "Some of these results are doubtful; see the notes after them.", "values": {"mean_surface_energy_J_per_m2": null, "ionisation_energy_eV": null, "electron_affinity_eV": null}, "structure": {"cell": {"a": 3.811, "c": 31.137}, "sites": [["Zn", "2a", 0, 0, 0], ["Zn", "2a", 0, 0, 0.2002], ["Zn", "2b", "1/3", "2/3", 0.1001], ["Zn", "2b", "1/3", "2/3", 0.4001], ["Zn", "2b", "1/3", "2/3", 0.8001], ["S", "2a", 0, 0, 0.0749], ["S", "2a", 0, 0, 0.2751], ["S", "2b", "1/3", "2/3", 0.1752], ["S", "2b", "1/3", "2/3", 0.475], ["S", "2b", "1/3", "2/3", 0.8751]], "relaxed_in": "r²SCAN", "starting_structure": "a measured one from the Crystallography Open Database", "slab": {"atoms": 180, "thickness_A": 17.1, "surface_cell": {"a": 6.6, "b": 31.37, "gamma": 84.0}}}, "ground_state": {"method": "r²SCAN", "program": "dft", "energy_above_hull_meV_per_atom": 0, "magnetic_order": "none"}, "notes_on_the_results": {"notes": ["As cut, the slab has an electric field inside, from a polar cut or from charge that passes between its sides, and it wasn't relaxed. Another termination of this face needn't have one. Such a field tilts a slab's levels, and makes its energy depend on its thickness. So its figures are unreliable, and none is given as a value."], "on_the_method": {"known_error": "None applies, since it gives no value."}}, "run_times": {"this_property": ["The learned potential PET-OMat, first guess at the structure, which DFT may not use (20 atoms): 12 s on 4 vCPUs (AMD EPYC).", "The learned potential PET-OMat, screening and relaxations of candidate slabs, 6 runs: from 9 s (at most 128 atoms) to 3.4 min (at most 200 atoms, 6 faces) on 16 vCPUs (Intel Xeon), summing to 9.1 min.", "r²SCAN relaxation in a fixed cell, 8 runs (cell with vacuum): from 57 s (80 atoms, 5 k-points, 5 steps) to 6.8 min (280 atoms, 2 k-points, 6 steps) on 16 vCPUs (AMD EPYC), summing to 25 min.", "r²SCAN single point, 18 runs: from 12 s (20 atoms, 52 k-points) to 18 min (180 atoms, 18 k-points, cell with vacuum) on 16 vCPUs (AMD EPYC), summing to 66 min.", "r²SCAN single point, 3 runs (20 atoms): from 14 s (40 k-points) to 33 s (88 k-points) on 4 vCPUs (AMD EPYC), summing to 69 s.", "r²SCAN single point with band energies, 4 runs (cell with vacuum): from 4.6 min (120 atoms, 8 k-points, bands at 15 k-points) to 16 min (280 atoms, 2 k-points, bands at 9 k-points) on 16 vCPUs (AMD EPYC), summing to 43 min.", "r²SCAN single point with band energies (20 atoms, 36 k-points, bands at 1 k-point): 8 s on 4 vCPUs (AMD EPYC).", "HSE06 single point (20 atoms, 36 k-points): 25 s on 16 vCPUs (AMD EPYC).", "HSE06 single point, 2 runs (cell with vacuum): 31 min (80 atoms, 5 k-points) and 48 min (120 atoms, 2 k-points) on 32 vCPUs.", "HSE06 single point, out of memory, 2 runs (180 atoms, 2 k-points, cell with vacuum): 1.8 to 1.9 min each on 16 vCPUs (AMD EPYC).", "Together these used 82 vCPU-hours.", "These runs were for 6 cuts of its faces together."]}}